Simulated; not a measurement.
{"formula": "Sb2Te2Se", "space_group": "R-3m", "property": "relaxed structure and ground state", "method": {"name": "vdW-DF3-opt2", "program": "VASP 6.6.1", "in_general": "The crystal is relaxed with density functional theory in VASP, a plane-wave PAW code, using vdW-DF3-opt2, a nonlocal van der Waals functional, with spin. DFT starts from a learned potential's guess (PET-MAD or PET-OMat) where that lies near the starting structure, and from the starting structure too where the guess goes far. A few collinear magnetic orders are tried wherever a moment survives, and the relaxation keeps the starting symmetry unless such an order lowers it. All this is at 0 K, for perfectly ordered crystals, without zero-point energy, spin–orbit coupling or a Hubbard U. VASP gives the energies, forces and stresses, and our own optimiser moves the atoms and the cell, with the stress corrected for the finite cutoff."}, "structure": {"cell": {"a": 4.226, "c": 29.741}, "sites": [["Sb", "6c", 0, 0, 0.3934], ["Te", "6c", 0, 0, 0.2145], ["Se", "3a", 0, 0, 0]], "relaxed_in": "vdW-DF3-opt2", "starting_structure": "a measured one from the Crystallography Open Database", "before_relaxation": {"space_group": "R-3m", "cell": {"a": 4.188, "c": 29.937}, "sites": [["Sb", "6c", 0, 0, 0.3942], ["Te", "6c", 0, 0, 0.2146], ["Se", "3a", 0, 0, 0]]}}, "values": {"volume_Å3_per_atom": 30.67, "density_g_per_cm3": 6.25, "formation_energy_eV_per_atom": -0.181, "band_gap_eV": 0.0, "magnetic_order": "none"}, "measured": ["Measured at 302 K: a = 4.188 Å and c = 29.937 Å (Anderson and Krause, Acta Crystallographica B, 1974; COD 9007591). The relaxed volume is 1.2% larger. In the measured cell, the relaxed fractional coordinates put every atom within 0.03 Å of its measured place."], "notes_on_the_results": {"notes": ["Relaxed Sb₂Te₂Se: space group R-3m, 5 atoms in the primitive cell, 30.67 Å³ per atom, 6.25 g/cm³", "Neighbours: Sb has 3 Te at 3.00 Å and 3 Se at 3.02 Å [SbTe₃Se₃ octahedron]. Te has 3 Sb at 3.00 Å. Se has 6 Sb at 3.02 Å.", "The strongest bonds, judged by their lengths, form layers, and the shortest contact between those is Te–Te at 3.75 Å.", "DFT ends in this structure both from the starting structure and from a learned potential's guess.", "Formation energy: −0.181 eV per atom, from rhombohedral Sb (space group R-3m), trigonal Te (space group P3_121) and trigonal Se (space group P3_121).", "Magnetism: no moments survive from a start with parallel spins.", "Band gap (vdW-DF3-opt2): none, or under 0.05 eV, as the valence and conduction bands touch or nearly do. They are at most 0.01 eV apart, and the search goes no further. The density of states at the Fermi level, averaged over about 0.1 eV, is under 0.02 per eV per atom."]}, "run_times": {"this_calculation": ["VASP, vdW-DF3-opt2 single point, 2 runs (5 atoms, 49 k-points, spin-polarised, light settings): 26 s each on 16 vCPUs.", "The learned potential PET-OMat, finite-difference Hessian to precondition DFT's relaxation, 4 runs (5 atoms): 7 to 10 s each on 4 vCPUs (AMD EPYC), summing to 36 s.", "VASP, vdW-DF3-opt2 relaxation, 4 runs (5 atoms): from 1.9 min (49 k-points, 4 steps) to 2.4 min (50 k-points, 4 steps) on 16 vCPUs (AMD EPYC), summing to 8.9 min.", "VASP, vdW-DF3-opt2 single point with band energies, 6 runs (5 atoms, 144 k-points): from 32 s (bands at 13 k-points) to 2.7 min (bands at 524 k-points) on 16 vCPUs, summing to 6.6 min.", "Together these used 4.4 vCPU-hours."]}}